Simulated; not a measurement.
{"fragment": "SiCl", "formula": "SiCl", "covered_by": "Si*, 14 in the cell, or 14.4 a nm²", "face": "CsCl-type RuSi(110)", "about": "Part of a network of reactions for the thermal atomic layer deposition of RuSi on itself. The slab was cut from the crystal at rev-vdW-DF2's lattice (a = 2.931 Å), and is 6.3 Å thick, with its lowest 50% of atoms held and Ru and Si outermost. In rev-vdW-DF2 it had the lowest surface energy of 8 endings of 5 low-index faces that aren't polar, each in its smallest cell, at chemical potentials midway between those of the film's equilibria with its two neighbouring solids. In rev-vdW-DF2's tests of this slab with Cl, CO and an adatom, a finer k-mesh than the energies' moved an energy of adsorption by up to 0.03 eV (1.5%), a wider cell (where the site was the same) by 0.02 eV (1.1%), and more held layers by 0.04 eV (2.2%), where the percentages are of those energies' mean size. The film is taken to be this form of the crystal, though it may grow in another, or be amorphous.", "method": "Plane-wave PAW DFT in our DFT code. rev-vdW-DF2 made the structures and vibrations, from starts that learned potentials proposed, and r²SCAN+rVV10, optB88-vdW and RPBE are single points on those structures. optB88-vdW is close kin to rev-vdW-DF2, so their agreement shows little. RPBE has no dispersion, so it binds large fragments too weakly, to the slab and to each other. A star marks what is adsorbed. Energies are electronic, with no zero-point energy unless they say so. PET-MAD ran with D3 dispersion. The slab is Ru32Si32, with its lowest 32 atoms held, in a cell of 0.97 nm² by 25 Å, with a dipole correction. Its k-mesh is 2×2 shifted for structures and 3×3 for energies, which are extrapolated from a Gaussian smearing of 0.2 eV. Each energy had a search for lower electronic states. rev-vdW-DF2's also tested for a magnet, and the other methods have spin only where it found one. In a bond or a structure the slab's atoms are marked (s) and the layer's (l), and z is from the slab's highest atom under the layer alone. Atoms count as bonded within 1.22 times the sum of their covalent radii plus 0.1 Å, and hollows of different stacking aren't told apart. Wavenumbers are with the slab held still, so by the reduced mass the stretch of a bond to one of its atoms is too low, by up to about half where that atom is much the lighter. The layer is held still too, so the stretch of a heavy atom's bond to one of its light atoms can be several times too low. The layer serves as the surface. Its atoms stay near their places in the lowest arrangement found in which all touch the slab, and none of the slab's moves by over about 1.8 Å. Each energy is taken against that layer alone. Whatever the equation names is added to the whole layer. Whether such a layer would form, or last at a process's temperature, isn't tested here.", "the_layer_alone_in_rev-vdW-DF2": {"copies_by_their_bonds": {"Si to 1 Ru and 1 Si": 10, "Si to 2 Ru and 1 Si": 4}, "contacts_of_bonding_length_between_copies": {"Si–Si": 22}}, "known_errors": ["Against 9 binding energies of H, O and small molecules on Ru, Rh and Ir, derived from measurements, the mean absolute error was 0.33 eV (29% of the mean size) in rev-vdW-DF2, 0.49 (43%) in r²SCAN+rVV10, 0.33 (29%) in optB88-vdW and 0.29 (25%) in RPBE. In rev-vdW-DF2, all of them were too strong. RPBE's error is mostly that of NH₃ and two alkanes, which it binds too weakly or not at all. In rev-vdW-DF2, 7 differences between them of over 0.2 eV (0.61 on average) were 25% off, and 100% had the right sign. So rev-vdW-DF2 missed our pass mark (0.2 eV and 25%, with differences under 50% off and 85% right in sign). Trends between faces are barely tested. No measured case had a halogen, a precursor or a large ligand, or was on Mo or a compound.", "That check is of clean faces. Among spectators only two values were checked, water's binding among O on Ru and CO's barrier to burning among O on Rh (with 0.44 of a layer, against the measured 0.5), and the mean absolute error was 0.18 eV (20% of the mean size) in rev-vdW-DF2, 0.33 (37%) in r²SCAN+rVV10, 0.18 (21%) in optB88-vdW and 0.27 (30%) in RPBE. These are too few for a pass.", "A lower arrangement may exist. A fragment that is no step's reactant has seldom had such a start.", "Of 161 random states and tops on covered faces, a search twice as long from another seed found one lower by over 0.1 eV for 29 (18%), by 1.12 eV at most, and only a higher one for 25. It found one for 1 of the 2 that had none.", "In 14 random cases with no spin in the narrower cells, VASP's r²SCAN+rVV10 gave the saddles' heights over their two ends within 0.008 eV of this program's on average (1.0% of their mean size), and 0.04 eV at worst."], "search": "The learned potential PET-MAD relaxed 40 starts, and then 16 changes to the lowest. Another learned potential relaxed the lowest again, with more starts. DFT relaxed 5 of the proposed structures.", "reaction": "SiH4(g) + HCl(g) → SiCl* + 2.5 H2(g)", "its_energy_eV": {"covered": {"rev-vdW-DF2": -1.15, "r²SCAN+rVV10": -1.15, "optB88-vdW": -1.31, "RPBE": -0.6, "range": "0.71 eV, 67% of their mean size (0.16 eV without RPBE)", "signs": "agree"}, "clean": {"rev-vdW-DF2": -1.56, "r²SCAN+rVV10": -1.58, "optB88-vdW": -1.45, "RPBE": -1.06}}, "rise_from_the_clean_face_eV": {"rev-vdW-DF2": 0.41, "r²SCAN+rVV10": 0.43, "optB88-vdW": 0.14, "RPBE": 0.45, "range": "0.31 eV, 87% of their mean size (0.29 eV without RPBE)", "signs": "agree"}, "in_rev-vdW-DF2": {"bonded": "Si to 3 Si", "bonded_on_the_clean_face": "Si to 2 Ru and 2 Si", "bonds_to_the_slab_Å": {"Si1–Si(l)": [2.27, 2.32, 2.32]}, "own_bonds_Å": {"Si1–Cl2": 2.08}, "bader_charge_e": -0.0, "bader_charges_e": {"Si1": 0.74, "Cl2": -0.74}, "work_function_eV": {"the_layer_alone": 4.31, "with_it": 4.58}, "wavenumbers_cm-1": "70 71 185 356 364 534", "structure_Å": "Si1 0.00 0.00 3.30; Cl2 0.24 -0.12 5.36; Si(l) 0.15 2.12 2.37; Si(l) 1.60 -1.03 2.06; Si(l) -1.88 -0.97 2.34"}, "doubts": ["Some of these results are doubtful; see the notes after them."], "notes_on_the_results": {"doubts": ["SiCl* moves distant atoms of the slab or the layer by up to 0.9 Å, so its energy may include a change of the face itself.", "In rev-vdW-DF2 1 of 5 starts of SiCl* didn't stay as they were. The lowest of those moved an atom of the surface by 1.8 Å, 0.13 eV above the given state."]}, "run_times": ["a search for a fragment's layers with the learned potential PET-MAD (84 atoms): 1,604 s on 16 vCPUs (AMD EPYC).", "anneals by molecular dynamics, and relaxations with a learned potential, and not DFT (78 atoms): 102 s on one shared H100.", "relaxations with a learned potential, and not DFT, 2 runs (78 to 80 atoms): 2 to 11 s each on one shared H100.", "rev-vdW-DF2 relaxation of a slab in our DFT code, 10 runs (78 to 80 atoms): 46 to 604 s each on 16 vCPUs (AMD EPYC, Intel Xeon).", "rev-vdW-DF2 single point on a slab in our DFT code, with a search for lower electronic states, 4 runs (78 to 80 atoms): 32 to 275 s each on 16 vCPUs (AMD EPYC, Intel Xeon).", "a search for a fragment's poses with the learned potential PET-MAD (80 atoms): 135 s on 16 vCPUs (AMD EPYC).", "r²SCAN+rVV10 single point on a slab in our DFT code, with a search for lower electronic states, 2 runs (78 to 80 atoms): 114 to 119 s each on 16 vCPUs (AMD EPYC, Intel Xeon).", "optB88-vdW single point on a slab in our DFT code, with a search for lower electronic states, 2 runs (78 to 80 atoms): 37 s each on 16 vCPUs (AMD EPYC).", "RPBE single point on a slab in our DFT code, with a search for lower electronic states, 2 runs (78 to 80 atoms): 26 to 28 s each on 16 vCPUs (AMD EPYC).", "rev-vdW-DF2 force constants of an adsorbate by finite differences in our DFT code (80 atoms): 228 s on 16 vCPUs (Intel Xeon)."]}